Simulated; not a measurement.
{"formula": "Mg4Zn3", "space_group": "I4/mmm", "property": "relaxed structure and formation energy", "method": {"name": "r²SCAN", "program": "dft", "known_error": "On alloys and other crystals with few anions or none in our tests, it missed measured formation enthalpies by 0.05 eV per atom and volumes by 1.5% on average. Its competing phases and elements may have used any of our builds. Put on one zero, their energies agreed within 0.13 meV per atom in nine of ten, but about one magnetic run in fifty ended in another state."}, "notes": ["The hull is built from a list of measured and predicted phases of these elements, in the same method. Most of those were relaxed by a learned potential and then loosely by DFT, which in a few left the potential's cell as it was.", "The states at the Fermi level are averaged over about 0.1 eV.", "A label such as Mg1 counts that element's sites, in the structure's order.", "The formation energy is relative to hcp Mg and hcp Zn."], "structure": {"cell": {"a": 3.108, "c": 26.715}, "sites": [["Mg", "4e", 0, 0, 0.1544], ["Mg", "4e", 0, 0, 0.4335], ["Zn", "2a", 0, 0, 0], ["Zn", "4e", 0, 0, 0.2771]], "relaxed_in": "r²SCAN", "before_relaxation": {"source": "a calculated one from the Alexandria database", "space_group": "I4/mmm", "cell": {"a": 3.148, "c": 26.91}, "sites": [["Mg", "4e", 0, 0, 0.154], ["Mg", "4e", 0, 0, 0.4325], ["Zn", "2a", 0, 0, 0], ["Zn", "4e", 0, 0, 0.278]]}}, "values": {"formation_energy_eV_per_atom": -0.024, "energy_above_hull_meV_per_atom": 82, "cohesive_energy_eV_per_atom": 1.63, "band_gap_eV": 0.0, "states_at_fermi_level_per_eV_per_atom": 0.3, "unenhanced_sommerfeld_coefficient_mJ_per_K2_per_mol_of_atoms": 0.72, "density_g_per_cm3": 3.78, "volume_Å3_per_atom": 18.43, "magnetic_order": "none", "dimensions_of_bonding": 3, "is_polar": false, "nearest_neighbours_Å": {"Zn–Zn": 2.63, "Mg–Zn": 2.83}, "neighbours": {"Mg1": "4 Zn at 2.86 Å and 8 Mg (4 at 3.11 and 4 at 3.22 Å)", "Mg2": "4 Zn at 2.83 Å and 8 Mg (4 at 3.11 and 4 at 3.22 Å)", "Zn1": "8 Mg at 2.83 Å and 4 Zn at 3.11 Å [cuboctahedron]", "Zn2": "8 Zn (4 at 2.63 and 4 at 3.11 Å) and 4 Mg at 2.86 Å"}, "lowest_mixture_of_other_formulas": [{"formula": "MgZn2", "space_group": "P6_3/mmc", "share_of_atoms": 0.643, "formation_energy_eV_per_atom": -0.165, "structure_is_from": "the Materials Project"}, {"formula": "Mg", "share_of_atoms": 0.357}], "energy_above_that_mixture_meV_per_atom": 82}, "notes_on_the_results": {"notes": ["DFT reaches this structure both by itself and after a learned potential has taken the relaxation's first steps. No distortion of lower symmetry was looked for, except any that an order of spins or orbitals brings, so the crystal may be unstable against one.", "Another structure of this formula, one from Alexandria in space group P6/mmm, lies 49 meV per atom below the crystal. That structure has a formation energy of −0.073 eV per atom and 18.4 Å³ per atom, and is listed with 7 atoms in its primitive cell. On its own mesh of k-points, that structure's gap is zero in r²SCAN.", "No lower state came from starting with parallel spins."]}, "run_times": {"relaxation_and_ground_state": ["The learned potential PET-MAD, first guess at the structure, which DFT may not use (7 atoms): 10 s on 4 vCPUs (AMD EPYC).", "r²SCAN single point, 6 runs (7 atoms): from 9 s (81 k-points, spin-polarised) to 18 s (676 k-points) on 4 vCPUs (Intel Xeon), summing to 76 s.", "r²SCAN relaxation, 4 runs (7 atoms): from 12 s (288 k-points, 2 steps) to 29 s (144 k-points, 7 steps) on 4 vCPUs (Intel Xeon), summing to 72 s.", "r²SCAN relaxation (7 atoms, 676 k-points, 5 steps): 14 s on 16 vCPUs (Intel Xeon).", "r²SCAN single point with band energies (7 atoms, 324 k-points, bands at 198 k-points): 35 s on 4 vCPUs (Intel Xeon).", "Together these used 17 vCPU-minutes."]}}